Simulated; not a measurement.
{"formula": "Ba2CdZnSb2F2", "space_group": "P-4m2", "property": "band gap", "method": {"name": "HSE06, without phonons or spin–orbit coupling, but for the values that name the coupling", "program": "dft", "known_error": "In our tests on 27 semiconductors to which it gave under 1 eV, HSE06 missed the measured gap by 0.2 eV on average."}, "notes": ["The change that spin–orbit coupling makes to the gap is from HSE06 made self-consistent with it.", "The gap with the coupling is the one to compare with measurement.", "In our tests on 16 gaps under 4 eV, HSE06 with the coupling was 0.2 eV narrower than measured on average, and it can be 1 eV narrower in an ionic crystal."], "caution": "Some of these results are doubtful; see the notes after them.", "structure": {"cell": {"a": 4.517, "c": 9.668}, "sites": [["Ba", "2g", 0, 0.5, 0.3555], ["Cd", "1a", 0, 0, 0], ["Zn", "1b", 0.5, 0.5, 0], ["Sb", "2g", 0, 0.5, 0.8218], ["F", "1c", 0.5, 0.5, 0.5], ["F", "1d", 0, 0, 0.5]], "relaxed_in": "r²SCAN+rVV10", "starting_structure": "a calculated one from the Open Quantum Materials Database"}, "values": {"band_gap_eV": 0.48, "gap_type": "direct", "valence_top_at": "Γ", "conduction_bottom_at": "Γ", "least_direct_gap_eV": 0.48, "band_gap_with_spin_orbit_eV": 0.24, "least_direct_gap_with_spin_orbit_eV": 0.24}, "ground_state": {"method": "r²SCAN+rVV10", "program": "dft", "energy_above_hull_meV_per_atom": 15, "band_gap_eV": 0.13, "band_gap_with_spin_orbit_eV": 0.0, "magnetic_order": "none"}, "notes_on_the_results": {"notes": ["In so narrow a gap the coupling may have inverted the bands, which this calculation doesn't check."]}, "run_times": {"this_property": ["HSE06 single point (8 atoms, 72 k-points): 16 s on 16 vCPUs (Intel Xeon).", "HSE06 single point with band energies, 5 runs (8 atoms, 72 k-points): from 18 s (bands at 6 k-points) to 68 s (bands at 3 k-points) on 16 vCPUs, summing to 2.6 min.", "HSE06+SOC single point (8 atoms, 72 k-points): 59 s on 16 vCPUs (AMD EPYC).", "HSE06+SOC single point with band energies, 3 runs (8 atoms, 72 k-points): from 2.3 min (bands at 6 k-points) to 3.6 min (bands at 4 k-points) on 16 vCPUs, summing to 9.4 min.", "Together these used 3.6 vCPU-hours."]}}